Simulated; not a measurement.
{"material": "amorphous Si₅₄H₃₄N₁₂ at 2.168 g/cm³", "nominal_atomic_percent": {"H": 34.0, "N": 12.0, "Si": 54.0}, "how_its_cells_were_made": "Learned potentials (NEPs) cooled 6 melts of about 130 atoms (starting temperature 2600 to 3000 K) at 6 to 23 K/ps, at the stated density. Of several coolings of each, the amorphous one of lowest energy was annealed by the learned potential PET-MAD. The amorphous ones were 5 from NEP89 and 1 from the NEP fitted to PBEsol. VASP, in r²SCAN+rVV10 without spin, then relaxed each glass's atoms at 0 K. Springs hindered gas molecules from forming while it was hot. The density is an input. So fast a quench leaves far more dangling bonds than a real film has, and the composition may really crystallise or unmix.", "cell": "Number 2 of 6. One cell's values scatter about the glass's.", "atoms_in_the_cell": {"H": 45, "N": 15, "Si": 71}, "structure": {"method": "A learned potential's quench, last relaxed in r²SCAN+rVV10 by our DFT code.", "cubic_cell_side_angstrom": 11.988, "positions_angstrom": {"H": [[8.21, 9.24, 4.92], [8.12, 10.65, 0.61], [7.35, 8.18, 6.83], [8.88, 2.7, 8.51], [7.56, 3.92, 5.63], [6.26, 7.76, 10.34], [2.69, 6.6, 11.42], [5.97, 1.03, 1.32], [8.37, 2.26, 4.17], [8.96, 9.98, 2.79], [3.63, 2.6, 6.97], [2.94, 2.9, 2.46], [9.51, 9.45, 7.08], [1.99, 0.65, 5.93], [0.47, 3.86, 2.8], [0.34, 10.93, 6.49], [11.36, 2.1, 11.93], [1.24, 9.19, 11.28], [1.43, 1.3, 0.94], [5.38, 7.7, 1.43], [7.73, 9.44, 9.27], [3.0, 1.51, 4.51], [7.66, 11.78, 4.65], [11.29, 1.43, 3.84], [5.99, 3.24, 3.67], [3.64, 0.7, 9.03], [10.26, 3.53, 7.12], [6.58, 4.52, 1.87], [7.49, 1.12, 2.45], [1.03, 7.04, 6.48], [6.07, 9.47, 10.18], [3.77, 3.0, 8.94], [5.86, 1.06, 3.84], [7.58, 10.29, 7.57], [8.06, 6.6, 4.87], [1.95, 5.26, 6.75], [4.0, 0.91, 2.7], [5.4, 3.19, 1.21], [8.94, 1.99, 6.26], [6.22, 6.11, 7.04], [3.56, 6.6, 7.35], [5.28, 4.79, 8.97], [5.75, 9.98, 6.78], [4.04, 8.42, 11.0], [2.25, 0.19, 3.59]], "N": [[11.49, 1.4, 6.43], [1.77, 9.74, 8.89], [0.82, 3.2, 7.89], [1.72, 11.66, 11.02], [11.35, 10.85, 9.69], [11.73, 5.71, 8.14], [3.82, 1.4, 0.09], [9.44, 0.06, 7.83], [1.21, 0.5, 8.42], [11.04, 1.72, 9.51], [11.85, 4.14, 5.34], [9.04, 0.04, 10.66], [1.8, 2.43, 10.42], [2.26, 5.08, 9.34], [4.02, 4.1, 11.28]], "Si": [[8.66, 8.55, 10.0], [5.92, 8.52, 6.62], [9.24, 11.62, 0.38], [11.59, 3.08, 6.66], [2.16, 1.23, 11.63], [2.7, 9.63, 1.76], [11.1, 10.4, 1.1], [10.89, 9.17, 10.04], [1.06, 11.18, 9.5], [4.81, 10.3, 1.03], [10.23, 0.37, 3.97], [5.01, 3.83, 4.63], [4.57, 0.53, 1.4], [1.92, 10.74, 3.67], [8.99, 6.26, 6.0], [7.71, 11.71, 7.93], [9.48, 3.32, 1.44], [1.61, 6.23, 10.49], [11.56, 10.52, 3.4], [1.26, 4.85, 7.99], [2.26, 7.3, 1.85], [6.17, 11.79, 4.56], [9.89, 3.06, 9.56], [3.17, 9.75, 7.86], [5.61, 10.76, 10.7], [2.98, 3.66, 9.99], [5.05, 5.5, 11.53], [1.33, 7.85, 5.15], [4.49, 11.54, 8.65], [7.52, 5.49, 11.31], [3.0, 2.89, 3.96], [5.1, 2.72, 6.7], [8.94, 1.16, 2.13], [10.39, 4.9, 4.72], [10.09, 8.24, 6.43], [2.9, 9.53, 5.47], [11.76, 5.18, 11.5], [7.48, 5.45, 7.53], [2.24, 6.2, 3.92], [8.47, 6.34, 9.38], [8.46, 7.06, 2.47], [4.89, 2.73, 11.88], [11.23, 8.46, 4.41], [6.22, 3.72, 8.47], [1.24, 10.42, 0.17], [8.39, 3.72, 4.41], [6.63, 2.38, 10.39], [11.77, 3.26, 0.83], [0.72, 2.0, 9.13], [10.58, 5.28, 9.44], [1.11, 4.18, 4.12], [11.86, 7.35, 7.6], [5.81, 0.47, 6.8], [0.81, 0.33, 6.76], [4.81, 8.34, 4.6], [8.45, 7.51, 0.18], [0.96, 8.26, 9.33], [4.82, 7.39, 10.25], [8.48, 3.38, 11.37], [10.24, 0.16, 9.41], [0.05, 6.74, 1.19], [9.86, 0.83, 6.32], [7.36, 0.2, 10.16], [4.29, 7.7, 8.02], [7.92, 4.79, 2.46], [10.69, 6.61, 3.1], [5.83, 9.89, 3.15], [4.5, 6.48, 1.59], [7.96, 9.09, 3.46], [4.55, 6.06, 3.93], [10.69, 8.3, 0.2]]}}, "density": {"method": "It's an input.", "g_per_cm3": 2.17}, "pressure": {"method": "The static pressure at that density, in r²SCAN+rVV10 by our DFT code.", "known_error": "It was within 1.5 GPa of VASP's in 19 films. It depends on the quench, and isn't a prediction of a deposited film's stress.", "gpa": 3.7}, "thermal_conductivity": {"method": "Calculated by the harmonic theory of Allen and Feldman, in r²SCAN+rVV10 without spin, by our plane-wave PAW DFT code. That relaxed the cell's atoms again at its volume, to 0.003 eV/Å, and found its force constants by perturbation theory, at 500 eV and the k-point (¼, ¼, ¼). They were interpolated to 4×4×4 wavevectors. The long-ranged forces of the Born charges are left out in this cell, where the filled and empty levels at that k-point, which may be a defect's, lie within 0.5 eV, and the levels there are smeared by 0.05 eV. A mode's diffusivity sums its couplings to the others by the heat flux, and we gave that sum's delta function a Gaussian's standard deviation of 1.2 meV, which is four spacings of the lower half of the modes. The modes have Bose–Einstein statistics, and the structure is frozen at every temperature. Anharmonicity, the long free paths of sound waves, any electrons' heat and a film's interfaces are left out.", "known_error": "It failed its check, and can read far too low. For 17 films of silicon nitride, silicon and carbon at room temperature, it gave a median 0.7 of the measured value, and 0.4 to 1.0 for eight in ten. It told them apart no better than one constant does. Hydrogenated silicon came out at a third of the measured value, and a bulk diamond-like carbon at under a tenth. Three carbon films read 0.8 to 1.5 at room temperature, and 0.4 to 0.9 at 100 K.", "at_300_k_w_per_m_k": 0.588, "along_x_y_and_z_at_300_k_w_per_m_k": [0.52, 0.627, 0.618], "by_temperature_w_per_m_k": {"100 K": 0.331, "150 K": 0.44, "200 K": 0.51, "250 K": 0.557, "300 K": 0.588, "400 K": 0.627, "500 K": 0.648, "600 K": 0.661}}, "run_times": ["r²SCAN+rVV10 relaxation, perturbation theory and Allen–Feldman sums in our DFT code (131 atoms): 1,540 s on 16 vCPUs (AMD EPYC)."]}